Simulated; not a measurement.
{"formula": "Ag2ZnAuF6", "space_group": "P-1", "property": "Mössbauer parameters", "of": {"nucleus": "197Au"}, "method": {"name": "r²SCAN", "program": "dft", "known_error": "Those of linear gold(I) were 11 to 38% too small, and those of square-planar gold(III) up to 1.9 mm/s off, most of all where the measured one is near zero. These runs use the DFT code's usual PAW data, as the ground state did."}, "notes": ["The hyperfine field rests on the calculated magnetic order, leaves out its orbital and dipolar parts, which can be as large, and isn't given as a value. It has hardly been tested at this nucleus, and may be several times off.", "Spin–orbit coupling is left out, which can move the gradients at and beside Au. In our tests it moved some heavy elements' by next to nothing, and Bi's in Bi₂Se₃ by over half.", "The gradients are those of the magnetic state, whose order, uneven filling of the orbitals or slight distortion can give a site a gradient or an asymmetry that the structure's symmetry forbids.", "The line was fitted to shifts from −1.47 to +2.45 mm/s, so one outside that range may be further off.", "The remaining notes are on the crystal's structure and ground state.", "r²SCAN can choose the wrong magnetic order, or give one to a crystal that really has none."], "caution": "The crystal's structure or ground state is in some doubt; see the notes after the results.", "values": {"sites": {"Au": {"isomer_shift_mm_per_s": null, "quadrupole_splitting_mm_per_s": -0.72, "Vzz_1e21_V_per_m2": -6.75, "asymmetry": 0.23, "Vzz_axis": "towards a neighbouring F", "contact_hyperfine_field_T": null}}}, "structure": {"cell": {"a": 5.18, "b": 5.426, "c": 5.809, "alpha": 62.75, "beta": 71.72, "gamma": 88.35}, "sites": [["Ag", "2i", 0.2959, 0.7001, 0.523], ["Zn", "1a", 0, 0, 0], ["Au", "1e", 0.5, 0.5, 0], ["F", "2i", 0.1063, 0.6012, 0.1896], ["F", "2i", 0.2664, 0.0888, 0.6436], ["F", "2i", 0.2835, 0.1303, 0.1119]], "relaxed_in": "r²SCAN", "starting_structure": "a calculated one from the Alexandria database"}, "ground_state": {"method": "r²SCAN", "program": "dft", "energy_above_hull_meV_per_atom": 80, "magnetic_order": "antiferromagnetic"}, "notes_on_the_results": {"notes": ["The parameters are for atoms at rest. Velocities are for the γ ray of 77.3 keV. The splitting has the sign of eQVzz, for the ground level's tabulated quadrupole moment Q of +547 mb (Stone, IAEA, INDC(NDS)-0833, 2021).", "At Au the isomer shift comes out as −3.58 mm/s.", "At Au the calculation gives a contact hyperfine field of size 91.6 T.", "By Löwdin's projections in the DFT code, Au's d orbitals hold 9.22 electrons, and dxy + dx²−y² − (dxz + dyz)/2 − dz² is +0.32, with z along the axis of Vzz. These counts move charge from anions to cations, so they compare only between sites with like neighbours, and to about 0.03 electron. A positive imbalance makes Vzz more positive, but uneven p orbitals, which aren't counted, often outweigh it.", "The isomer shift is against a source in Pt, from the density at the nucleus by a straight line that is fitted to the measured shifts of 12 sites. It misses those by nearly a fifth of their range, so the shift isn't given as a value.", "The remaining notes are on the crystal's structure and ground state.", "Without a U, the gap in r²SCAN of a compound with moments on an open d shell can be several times too narrow."]}, "run_times": {"this_property": ["r²SCAN single point with electric field gradients (20 atoms, 168 k-points, spin-polarised): 29 s on 16 vCPUs (Intel Xeon).", "r²SCAN single point (20 atoms, 168 k-points, spin-polarised): 87 s on 16 vCPUs (AMD EPYC).", "Together these used 31 vCPU-minutes."]}}